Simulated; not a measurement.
{"formula": "Ba5V5O14", "space_group": "C2/m", "property": "magnetic ground state among collinear orders", "method": {"name": "r²SCAN+U (U = 1 eV on V)", "program": "dft", "known_error": "On oxides and halides with a U in our tests, it told rightly whether a magnet has a net moment or is an antiferromagnet in 158 of 184, missed measured ordered moments by 0.3 μB on average, and gave an order to 10 of 11 that really have none."}, "notes": ["The moments are spins alone, and a site's is that within a sphere whose radius is about 0.4 of its atom's shortest bond.", "A label such as V1 counts that element's sites, in the structure's order.", "In our tests on oxides, the gap in r²SCAN with a U missed measured ones by 0.5 eV on average, and was about as often too wide as too narrow.", "With a U, an order of the d orbitals can distort a crystal far more than it really does."], "caution": "Some of these results are doubtful; see the notes after them.", "values": {"magnetic_order": "ferromagnetic", "kind_of_order_is_decided_in_this_method": false, "net_moment_μB_per_formula_unit": 7.0, "magnetisation_T": 0.23, "site_moments_μB": {"V1": 1.04, "V2": 1.81, "V3": 0.3}, "list_of_orders": [{"order": "parallel spins", "energy_meV_per_magnetic_atom": 0}, {"order": "spins opposed in none of the V1–V2 pairs at 2.56 Å, none of the V1–V1 pairs at 5.77 Å, none at 5.80 Å and all of the V2–V2 pairs at 6.93 Å", "energy_meV_per_magnetic_atom": 0.1}, {"order": "spins opposed in none of the V1–V2 pairs at 2.56 Å, none of the V1–V1 pairs at 5.77 Å, all at 5.80 Å and all of the V2–V2 pairs at 6.93 Å", "energy_meV_per_magnetic_atom": 5.9}, {"order": "spins opposed in all of the V1–V2 pairs at 2.56 Å, all of the V1–V1 pairs at 5.77 Å, half at 5.80 Å and none of the V2–V2 pairs at 6.93 Å", "energy_meV_per_magnetic_atom": 59}]}, "structure": {"cell": {"a": 10.06, "b": 5.773, "c": 12.056, "beta": 90.17}, "sites": [["Ba", "2a", 0, 0, 0], ["Ba", "4i", 0.3331, 0, 0.5701], ["Ba", "4i", 0.3337, 0, 0.2395], ["V", "2c", 0, 0, 0.5], ["V", "4i", 0.0019, 0, 0.2873], ["V", "4i", 0.3324, 0, 0.8689], ["O", "4i", 0.1545, 0, 0.3963], ["O", "4i", 0.1696, 0, 0.816], ["O", "4i", 0.3332, 0, 0.009], ["O", "8j", 0.0761, 0.2268, 0.6016], ["O", "8j", 0.0861, 0.2554, 0.1839]], "relaxed_in": "r²SCAN+U (U = 1 eV on V)", "starting_structure": "a calculated one from the Materials Project"}, "ground_state": {"method": "r²SCAN+U", "program": "dft", "energy_above_hull_meV_per_atom": 3}, "notes_on_the_results": {"notes": ["By their coarse meshes of k-points, the list's energies can be several meV off.", "In r²SCAN the crystal comes out ferrimagnetic instead.", "The crystal's structure is within 0.1 Å of space group P-3m1.", "The crystal's relaxation began in space group P-3m1 with 24 atoms in the primitive cell, and didn't keep that symmetry.", "The lowest calculated mixture of competing phases rests on the fitted energy of V, with which that metal's compounds are usually off by 0.1 eV for each of its atoms, and seldom by over 0.3. Alloys and other metal-rich compounds of V are left out in r²SCAN+U, and one of them might lower the mixture.", "The magnetic order is undecided, since the lowest states are too close to rank with confidence. The values are for one of them. The pairs that O bridges at over 140° are V–O–V at 3.83 Å (165°) and 3.85 Å (165°).", "This is the lowest state found from 16 collinear starts. The list's distances and energies, per magnetic atom, are from rougher runs with fewer k-points, on the structure relaxed from parallel spins. The list leaves out further states, from +6.0 up. The atoms that count as magnetic here are 3/5 of the V.", "The electrons with a U may settle in several states, and this is the lowest that a search found in this cell. The orbitals with a U have less symmetry than the starting structure, and the atoms were free to follow. A run that starts from free atoms' orbitals, with high parallel spins, ends instead in a metal. That lies 13 meV per atom above the lowest state that a search of the orbitals finds, with both on a starting guess that a learned potential had relaxed and DFT hadn't."]}}